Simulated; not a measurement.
{"formula": "CaLa3Co2O8", "space_group": "Cm", "property": "magnetic ground state among collinear orders", "method": {"name": "r²SCAN+U (U = 2.3 eV on Co)", "program": "dft", "known_error": "On oxides and halides with a U in our tests, it told rightly whether a magnet has a net moment or is an antiferromagnet in 158 of 184, missed measured ordered moments by 0.3 μB on average, and gave an order to 10 of 11 that really have none. Its competing phases and elements may have used one too. Put on one zero, their energies agreed within 0.13 meV per atom in nine of ten, but about one magnetic run in fifty ended in another state."}, "notes": ["The moments are spins alone, and a site's is that within a sphere whose radius is about 0.4 of its atom's shortest bond.", "A label such as Co1 counts that element's sites, in the structure's order.", "In our tests on oxides, the gap in r²SCAN with a U missed measured ones by 0.5 eV on average, and was about as often too wide as too narrow.", "With a U, an order of the d orbitals can distort a crystal far more than it really does."], "caution": "Some of these results are doubtful; see the notes after them.", "values": {"magnetic_order": "antiferromagnetic", "kind_of_order_is_decided_in_this_method": true, "net_moment_μB_per_formula_unit": 0.0, "site_moments_μB": {"Co1": [2.41, -2.41], "Co2": [2.0, -2.0], "O4": [0.05, -0.05], "O1": [0.06, -0.06]}, "list_of_orders": [{"order": "the ground state's order (spins opposed in none of the Co1–Co2 pairs at 3.83 Å, none of the Co1–Co1 pairs at 5.35 Å and all of the Co1–Co2 pairs at 6.84 Å)", "energy_meV_per_magnetic_atom": -1.2}, {"order": "parallel spins", "energy_meV_per_magnetic_atom": 0}, {"order": "spins opposed in 1/4 of the Co1–Co2 pairs at 3.83 Å, half of the Co1–Co1 pairs at 5.35 Å and all of the Co1–Co2 pairs at 6.84 Å", "energy_meV_per_magnetic_atom": 27}, {"order": "spins opposed in all of the Co1–Co2 pairs at 3.83 Å, none of the Co1–Co1 pairs at 5.35 Å and none of the Co1–Co2 pairs at 6.84 Å", "energy_meV_per_magnetic_atom": 133}]}, "structure": {"cell": {"a": 12.599, "b": 5.347, "c": 5.493, "beta": 90.51}, "sites": [["Ca", "2a", 0, 0, 0], ["La", "2a", 0.2161, 0, 0.4985], ["La", "2a", 0.4979, 0, 0.4685], ["La", "2a", 0.7189, 0, 0.975], ["Co", "2a", 0.3629, 0, 0.9847], ["Co", "2a", 0.8639, 0, 0.4853], ["O", "2a", 0.0363, 0, 0.4276], ["O", "2a", 0.1846, 0, 0.9358], ["O", "2a", 0.5344, 0, 0.029], ["O", "2a", 0.6807, 0, 0.5301], ["O", "4b", 0.3464, 0.2541, 0.2421], ["O", "4b", 0.372, 0.2561, 0.7305]], "relaxed_in": "r²SCAN+U (U = 2.3 eV on Co)", "starting_structure": "a calculated one from the Materials Project"}, "ground_state": {"method": "r²SCAN+U", "program": "dft", "energy_above_hull_meV_per_atom": 11}, "notes_on_the_results": {"notes": ["By their coarse meshes of k-points, the list's energies can be several meV off.", "The crystal's relaxation began in space group Amm2 with 14 atoms in the primitive cell, and didn't keep that symmetry.", "Spins are parallel out to 5.49 Å, and opposed in all of the Co1–Co2 pairs at 6.84 Å and in all of the Co1–Co1 pairs at 6.84 Å. The spins form alternating (100) layers, 6.3 Å apart. The pairs that O bridges at over 140° are Co–O–Co at 3.83 Å (167 to 173°), all parallel.", "This is the lowest state found from 14 collinear starts. The list's distances and energies, per Co, are from rougher runs with fewer k-points, on the structure relaxed from parallel spins. With the full k-points, and relaxed only where that promised a gain, this state lies 1.2 meV per Co below parallel spins. Relaxing this order promised next to no gain, so its structure is the one to which the parallel start relaxed. The list leaves out further states, from +46 up.", "The electrons with a U may settle in several states, and this is the lowest that a search found in this cell. The orbitals with a U have less symmetry than the starting structure, and the atoms were free to follow. A run that starts from free atoms' orbitals, with high parallel spins, ends instead in another insulating state. That lies 7 meV per atom above the lowest state that a search of the orbitals finds, with both on a starting guess that a learned potential had relaxed and DFT hadn't."]}}